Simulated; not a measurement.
{"formula": "Y2VO5", "space_group": "C2/c", "property": "barrier to an ion's migration", "of": {"ion": "Y", "charge": 3, "mechanism": "vacancy", "path": "the easiest"}, "method": {"name": "r²SCAN+U (U = 1 eV on V) in a supercell, on paths from nudged elastic bands in the learned potential PET-OMat", "program": "The DFT code, with UPET 0.3.1 and ASE 3.30 for the paths", "known_error": ""}, "notes": ["The barrier is the least energy, above the lowest form of one isolated vacancy, at which the hops that were found join into an endless path. The energy to make the vacancy, its binding to other defects, and zero-point motion are left out.", "The supercell has 96 atoms and repeats every 10.3 Å, with the crystal's lattice held. The vacancy is made by removing Y³⁺, against a uniform background charge, so no polaron goes with it. A real vacancy may take a lower charge than that.", "The potential's own figures and the size corrections come from structures that the learned potential PET-OMat relaxed and DFT didn't. The potential was trained on PBE, and has no notion of charge.", "Each energy has its own size correction, for the strain between the defect and its periodic copies, which the potential finds in a cell of 192 atoms. By a sum over point charges, the charge's interaction with its copies makes the barrier too high by about 1.2 eV divided by the static permittivity, which wasn't calculated.", "An element's sites are numbered in the order in which the structure lists them.", "The search follows a limited number of forms and hops, and can miss a lower path.", "Fixed settings of the search for hops, unless a run says otherwise: BFGS relaxes the defect's forms to 0.015 eV/Å or for 150 steps, whichever comes first. Each hop is first relaxed halfway along, in up to 5 of the roomiest ways past the atoms in between. Only hops that may bear on a barrier, and a few more, get a band, by one of those ways. Another way gets one only if its middle lies below that band's top, so a lower way can be missed. A band starts with 5 to 9 images between its ends, and has springs of 1 eV/Å² and the improved tangent. FIRE moves it to 0.3 eV/Å or for 25 steps, and then, with its top image climbing and looser limits for the others, to 0.04 eV/Å or for 80 steps. A band that passes a resting place is split there. A top image that hasn't settled is then moved on its own, by BFGS. A hop is given up if its ends relax to other places, if over 0.12 eV/Å is left on its top image, or if an atom jumps over 2.2 Å between images. In a larger cell BFGS relaxes each form and saddle to 0.01 eV/Å or for 110 steps, with a saddle kept from moving along its unstable mode, or along its band if none is found. It counts as lost there if its fastest atom's distance to one of its 4 nearest neighbours changes by over 0.3 Å. Any band still running 120 minutes into the search is stopped, and so is any relaxation at 180 minutes.", "Fixed settings of the denser bands in PET-OMat: up to 12 hops that still have no saddle, and may decide the easiest path or the barrier that was asked for, get such bands from two starts, and keep the lower. Those have 7 to 35 images between their ends, whatever number the run has set, and springs of 5 eV/Å². FIRE moves them whole for up to 250 steps, and only then do their top images climb, by BFGS. They are given up 220 minutes into the search, and in this potential the search's other two limits on time are 180 minutes longer than usual.", "Fixed settings of DFT's correction of a hop: it takes up to 10 quasi-Newton steps, which start from the potential's force constants and move no atom over 0.2 Å. They end once the next is predicted to change the energy by under 0.02 eV, or 0.06 after the last that is allowed, and that change is added. A saddle whose first forces reach 0.15 eV/Å (rms) is also tested by a step off it, if any step is left.", "The remaining notes are on the crystal's structure and ground state.", "r²SCAN+U can choose the wrong magnetic order, or give one to a crystal that really has none.", "A U can give moments to a compound with one d electron that really has none, as it does the metal SrVO₃, and VO₂, whose ions really pair."], "caution": "Some of these results are doubtful; see the notes after them.", "values": {"barrier_eV": 1.63, "path_crosses_the_crystal": "along c", "hops_calculated_in_DFT": [{"between": "Y2 and Y1", "length_Å": 3.39, "saddle_above_the_lowest_form_eV": 1.56}, {"between": "Y2 and Y1", "length_Å": 3.57, "saddle_above_the_lowest_form_eV": 1.63}], "energy_above_the_lowest_form_eV": {"Y2": 0.0, "Y1": 0.04}, "neighbours_of_the_moving_ion": {"at_the_limiting_saddle": "4 O at 2.05 to 2.28 Å and 2 V at 3.02 to 3.53 Å", "nearest_other_atom_there": "O at 3.04 Å", "nearest_O_there_had_they_not_moved": "1.47 to 2.43 Å", "nearest_O_when_it_is_on_its_lattice_site": "7 at 2.19 to 2.45 Å"}, "size_correction_in_the_barrier_eV": 0.14, "by_the_learned_potential_alone": {"barrier_eV": 1.54, "energies_along_the_limiting_hop_without_size_correction_eV": [0.0, 0.24, 0.65, 0.91, 1.23, 1.4, 0.71, 0.16, 0.03], "limiting_hop_bows_by_Å": 0.5}}, "structure": {"cell": {"a": 15.083, "b": 6.828, "c": 10.261, "beta": 121.76}, "sites": [["Y", "8f", 0.0326, 0.2396, 0.4558], ["Y", "8f", 0.1339, 0.1418, 0.8328], ["V", "8f", 0.1856, 0.4037, 0.3102], ["O", "8f", 0.0202, 0.1036, 0.903], ["O", "8f", 0.0781, 0.515, 0.1473], ["O", "8f", 0.1115, 0.191, 0.3084], ["O", "8f", 0.194, 0.1595, 0.6675], ["O", "8f", 0.2064, 0.4299, 0.9577]], "relaxed_in": "r²SCAN+U (U = 1 eV on V)", "starting_structure": "a calculated one from the Materials Project"}, "ground_state": {"method": "r²SCAN+U", "program": "dft", "energy_above_hull_meV_per_atom": 68, "magnetic_order": "ferromagnetic", "kind_of_order_is_decided_in_this_method": false}, "notes_on_the_results": {"notes": ["As the potential relaxes it, without DFT, the vacancy is lowest at Y2. It is 0.15 eV higher at Y1.", "The supercell's net moment is 12.0 μB with the vacancy at rest, and 12.0 at the saddle. Each was started from one pattern of spins, and other states of the spins or orbitals, which weren't searched, could shift the barrier.", "On the potential's vacancy and saddle, r²SCAN+U found forces of 0.62 eV/Å (rms). Relaxing them in r²SCAN+U moved atoms by up to 0.22 Å. That took 4 steps for the vacancy and 5 steps for the saddle.", "Of 12 candidate hops, the potential has a finished band for 9. With no correction for the cell's size, it has the limiting hop's top at 1.40 eV. The lowest hops that this calculation left to the potential are one from Y2 to Y2, of 3.46 Å in the ac plane, with its top at 1.30 eV; one from Y2 to Y1, of 4.15 Å, at 1.47 eV; one from Y2 to Y1, of 3.74 Å, at 1.87 eV. Those with no finished band include one from Y1 to Y1, of 3.67 Å, whose roughly relaxed middle lies at 2.79 eV.", "By the potential alone, on structures that it relaxed and with its size corrections, joining hops into one network in the bc plane takes 0.60 eV more than its own easiest path.", "Joining hops into one network in all three directions takes 2.49 eV without a size correction, by a calculation that rests partly on structures which only the potential relaxed.", "To the potential this lattice is squeezed, with a mean pressure of 3.1 GPa, which can shift its own values. PET-OMat learned the oxides and fluorides of V with a Hubbard U. PET-OMat takes no spins as input, and learned mostly from parallel ones.", "In the supercell the potential has 1.40 eV for the saddle that limits its own easiest path, and on the same structures, with no atom moved, a second potential, MACE-MPA-0, has 1.32 eV.", "The remaining notes are on the crystal's structure and ground state.", "The magnetic order is undecided, since the lowest states are too close to rank with confidence.", "The gap depends on the order: in r²SCAN+U and on the same k-points, another state, with opposed spins and no net moment, has a gap that is 0.10 eV wider."]}, "run_times": {"this_property": ["The learned potential PET-OMat, relaxations and nudged elastic bands for a vacancy's hops, then single points of the smaller cell in MACE-MPA-0 (95 atoms, at least 9 paths, minima and saddles relaxed again with 191 atoms): 32 min on 16 vCPUs (AMD EPYC).", "The learned potential PET-OMat, finite-difference Hessian to precondition DFT's steps, 4 runs (95 atoms): 82 to 99 s each on 4 vCPUs (AMD EPYC), summing to 6.3 min.", "r²SCAN+U single point, 25 runs (95 atoms, 1 k-point, spin-polarised, charged cell): 29 s to 2.2 min each on 16 vCPUs, summing to 23 min.", "Together these used 15 vCPU-hours."]}}